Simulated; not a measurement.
{"formula": "KTbGeS4", "space_group": "P2_1", "property": "infrared spectrum", "method": {"name": "r²SCAN+rVV10, from the harmonic vibrations at Γ and the Born charges, with the response to a field in r²SCAN", "program": "our DFT code", "known_error": "In our tests of r²SCAN on 200 measured infrared and Raman lines of 41 crystals, half of the frequencies were within 1.6% and nine in ten within 7%, soft ones worst, but no intensity was compared with a measurement; none of those tests used our PAW files with 4f in the core."}, "notes": ["By symmetry, the optical modes are 20A + 19B, seen in both Raman and infrared spectra.", "Only a few kinds of bond are examined in naming a mode's motion, so it may also stretch others.", "The lines are at their harmonic, transverse frequencies. Stability away from Γ wasn't calculated. Intensities are areas, averaged over directions and for a mole of the formula as it's written. A relative one has the largest as 100. Brackets give the direction of the field that is absorbed. Only the main shares of the kinetic energy are given.", "The remaining notes are on the crystal's structure and ground state.", "Tb is calculated as trivalent, with its 4f electrons held in the core, so their moment and levels are left out. Its PAW file is pslibrary's, regenerated with an added f projector that was set by agreement with VASP.", "The gap in r²SCAN+rVV10 is usually too narrow, but the 4f levels that are left out, above all Pr's and Tb's, can really lie inside a wide gap, and make the real one narrower still."], "caution": "Some of these results are doubtful; see the notes after them.", "values": {"infrared_active_lines": 39, "strongest_line_cm-1": 425, "its_intensity_km_per_mol": 259, "total_intensity_km_per_mol": 1838, "highest_polar_longitudinal_frequency_cm-1": 447, "lines": [{"frequency_cm-1": 73, "symmetry": "A (∥ b)", "relative_intensity": 3, "raman_active": true, "kinetic_energy": "K 79%"}, {"frequency_cm-1": 75, "symmetry": "A (∥ b)", "relative_intensity": 1, "raman_active": true, "kinetic_energy": "Tb 48%, K 31%"}, {"frequency_cm-1": 76, "symmetry": "B (⊥ b)", "relative_intensity": 1, "raman_active": true, "kinetic_energy": "K 74%"}, {"frequency_cm-1": 79, "symmetry": "B (⊥ b)", "relative_intensity": 4, "raman_active": true, "kinetic_energy": "K 60%, S 18%"}, {"frequency_cm-1": 80, "symmetry": "B (⊥ b)", "relative_intensity": 0, "raman_active": true, "kinetic_energy": "Tb 61%, Ge 17%"}, {"frequency_cm-1": 83, "symmetry": "A (∥ b)", "relative_intensity": 0, "raman_active": true, "kinetic_energy": "Tb 46%, K 20%, Ge 19%"}, {"frequency_cm-1": 86, "symmetry": "A (∥ b)", "relative_intensity": 0, "raman_active": true, "kinetic_energy": "Tb 47%, K 27%, S 20%"}, {"frequency_cm-1": 96, "symmetry": "A (∥ b)", "relative_intensity": 34, "raman_active": true, "kinetic_energy": "S 46%, Tb 29%, Ge 17%"}, {"frequency_cm-1": 105, "symmetry": "A (∥ b)", "relative_intensity": 0, "raman_active": true, "kinetic_energy": "K 46%, Ge 25%, S 20%"}, {"frequency_cm-1": 107, "symmetry": "B (⊥ b)", "relative_intensity": 0, "raman_active": true, "kinetic_energy": "K 37%, S 32%, Tb 22%"}, {"frequency_cm-1": 121, "symmetry": "B (⊥ b)", "relative_intensity": 5, "raman_active": true, "kinetic_energy": "Tb 33%, Ge 30%, S 29%"}, {"frequency_cm-1": 123, "symmetry": "A (∥ b)", "relative_intensity": 0, "raman_active": true, "kinetic_energy": "S 81%", "motion": "turns GeS₄ groups"}, {"frequency_cm-1": 127, "symmetry": "B (⊥ b)", "relative_intensity": 0, "raman_active": true, "kinetic_energy": "S 59%, Ge 18%"}, {"frequency_cm-1": 134, "symmetry": "A (∥ b)", "relative_intensity": 0, "raman_active": true, "kinetic_energy": "K 49%, Ge 26%, S 22%"}, {"frequency_cm-1": 138, "symmetry": "B (⊥ b)", "relative_intensity": 43, "raman_active": true, "kinetic_energy": "K 75%"}, {"frequency_cm-1": 141, "symmetry": "B (⊥ b)", "relative_intensity": 67, "raman_active": true, "kinetic_energy": "Tb 46%, S 27%, Ge 25%"}, {"frequency_cm-1": 143, "symmetry": "A (∥ b)", "relative_intensity": 0, "raman_active": true, "kinetic_energy": "S 50%, Tb 26%"}, {"frequency_cm-1": 152, "symmetry": "A (∥ b)", "relative_intensity": 0, "raman_active": true, "kinetic_energy": "S 60%, Ge 27%"}, {"frequency_cm-1": 157, "symmetry": "B (⊥ b)", "relative_intensity": 9, "raman_active": true, "kinetic_energy": "S 98%", "motion": "turns GeS₄ groups"}, {"frequency_cm-1": 172, "symmetry": "A (∥ b)", "relative_intensity": 4, "raman_active": true, "kinetic_energy": "S 82%", "motion": "stretches Tb–S"}, {"frequency_cm-1": 190, "symmetry": "B (⊥ b)", "relative_intensity": 5, "raman_active": true, "kinetic_energy": "S 97%", "motion": "turns GeS₄ groups"}, {"frequency_cm-1": 196, "symmetry": "A (∥ b)", "relative_intensity": 36, "raman_active": true, "kinetic_energy": "S 87%", "motion": "stretches Tb–S"}, {"frequency_cm-1": 200, "symmetry": "A (∥ b)", "relative_intensity": 35, "raman_active": true, "kinetic_energy": "S 91%", "motion": "stretches Tb–S"}, {"frequency_cm-1": 211, "symmetry": "B (⊥ b)", "relative_intensity": 11, "raman_active": true, "kinetic_energy": "S 90%", "motion": "bends GeS₄ groups"}, {"frequency_cm-1": 220, "symmetry": "B (⊥ b)", "relative_intensity": 4, "raman_active": true, "kinetic_energy": "S 92%", "motion": "bends GeS₄ groups"}, {"frequency_cm-1": 234, "symmetry": "A (∥ b)", "relative_intensity": 26, "raman_active": true, "kinetic_energy": "S 94%", "motion": "bends GeS₄ groups"}, {"frequency_cm-1": 236, "symmetry": "B (⊥ b)", "relative_intensity": 99, "raman_active": true, "kinetic_energy": "S 81%", "motion": "bends GeS₄ groups"}, {"frequency_cm-1": 248, "symmetry": "B (⊥ b)", "relative_intensity": 50, "raman_active": true, "kinetic_energy": "S 84%", "motion": "bends GeS₄ groups"}, {"frequency_cm-1": 251, "symmetry": "A (∥ b)", "relative_intensity": 3, "raman_active": true, "kinetic_energy": "S 88%", "motion": "bends GeS₄ groups"}, {"frequency_cm-1": 266, "symmetry": "A (∥ b)", "relative_intensity": 1, "raman_active": true, "kinetic_energy": "S 90%", "motion": "bends GeS₄ groups"}, {"frequency_cm-1": 280, "symmetry": "B (⊥ b)", "relative_intensity": 11, "raman_active": true, "kinetic_energy": "S 92%", "motion": "bends GeS₄ groups"}, {"frequency_cm-1": 380, "symmetry": "A (∥ b)", "relative_intensity": 59, "raman_active": true, "kinetic_energy": "S 79%, Ge 21%", "motion": "stretches Ge–S"}, {"frequency_cm-1": 382, "symmetry": "B (⊥ b)", "relative_intensity": 9, "raman_active": true, "kinetic_energy": "S 71%, Ge 29%", "motion": "stretches Ge–S antisymmetrically"}, {"frequency_cm-1": 384, "symmetry": "A (∥ b)", "relative_intensity": 28, "raman_active": true, "kinetic_energy": "S 90%", "motion": "stretches Ge–S"}, {"frequency_cm-1": 388, "symmetry": "B (⊥ b)", "relative_intensity": 0, "raman_active": true, "kinetic_energy": "S 97%", "motion": "stretches Ge–S symmetrically"}, {"frequency_cm-1": 408, "symmetry": "A (∥ b)", "relative_intensity": 11, "raman_active": true, "kinetic_energy": "S 68%, Ge 31%", "motion": "stretches Ge–S antisymmetrically"}, {"frequency_cm-1": 413, "symmetry": "B (⊥ b)", "relative_intensity": 46, "raman_active": true, "kinetic_energy": "S 67%, Ge 32%", "motion": "stretches Ge–S antisymmetrically"}, {"frequency_cm-1": 425, "symmetry": "B (⊥ b)", "relative_intensity": 100, "raman_active": true, "kinetic_energy": "S 66%, Ge 33%", "motion": "stretches Ge–S antisymmetrically"}, {"frequency_cm-1": 426, "symmetry": "A (∥ b)", "relative_intensity": 0, "raman_active": true, "kinetic_energy": "S 66%, Ge 34%", "motion": "stretches Ge–S antisymmetrically"}]}, "structure": {"cell": {"a": 6.466, "b": 6.64, "c": 8.518, "beta": 107.81}, "sites": [["K", "2a", 0.2389, 0, 0.4374], ["Tb", "2a", 0.2707, 0.0145, 0.9478], ["Ge", "2a", 0.2782, 0.4805, 0.1781], ["S", "2a", 0.0682, 0.4172, 0.9247], ["S", "2a", 0.0769, 0.478, 0.3415], ["S", "2a", 0.4714, 0.7413, 0.7767], ["S", "2a", 0.4854, 0.7517, 0.2067]], "relaxed_in": "r²SCAN+rVV10", "starting_structure": "a measured one from the Crystallography Open Database"}, "ground_state": {"method": "r²SCAN+rVV10", "program": "our DFT code", "energy_above_hull_meV_per_atom": 0, "magnetic_order_without_4f_moments": "none"}, "notes_on_the_results": {"notes": ["The second strongest line, at 236 cm⁻¹, is 99% as strong as the strongest, so a small error could make them change places.", "The Born charges, as means over directions and each element's atoms, are 1.35 for K, 3.36 for Tb, 2.34 for Ge and −1.76 for S. A line's dipole needn't follow from the mean Born charges, since their principal values run from 1.15 to 1.74 for K, from 2.16 to 4.38 for Tb, from 1.51 to 2.98 for Ge and from −2.48 to −1.07 for S."]}, "run_times": {"this_property": ["Our DFT code, r²SCAN+rVV10 finite-difference Γ-point phonons with their ground state (14 atoms, 48 k-points): 18 min on 16 vCPUs (AMD EPYC).", "Our DFT code, r²SCAN DFPT permittivity and Born charges with their ground state (14 atoms, 48 k-points, 192-point k-mesh for the field's response in a reduced basis, 640-point k-mesh for the sum of the electric susceptibility): 2.8 min on 16 vCPUs (AMD EPYC).", "Together these used 5.6 vCPU-hours."]}}